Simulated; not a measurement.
{"formula": "Ca3AuZn8", "space_group": "R3m", "property": "electric field gradients and quadrupole couplings", "method": {"name": "r²SCAN", "program": "dft", "known_error": "These runs use's own PAW data, which differ from the ground state's."}, "notes": ["The gradients are for atoms at rest. Vzz is the tensor's principal value of largest size. A coupling is the size of eQVzz/h, for the isotope's tabulated quadrupole moment Q (Stone, IAEA, INDC(NDS)-0833, 2021). A site's number counts its element's sites in the structure's order.", "Spin–orbit coupling is left out, which can move the gradients at and beside Au. In our tests it moved some heavy elements' by next to nothing, and Bi's in Bi₂Se₃ by over half."], "caution": "Some of these results are doubtful; see the notes after them.", "values": {"sites": {"Ca1": {"Vzz_1e21_V_per_m2": 0.1, "asymmetry": 0.0, "isotope": "43Ca", "quadrupole_coupling_size_MHz": 0.103, "highest_NQR_line_MHz": 0.022}, "Ca2": {"Vzz_1e21_V_per_m2": -0.38, "asymmetry": 0.0, "isotope": "43Ca", "quadrupole_coupling_size_MHz": 0.375, "highest_NQR_line_MHz": 0.08}, "Ca3": {"Vzz_1e21_V_per_m2": 0.0}, "Au": {"Vzz_1e21_V_per_m2": 0.62, "asymmetry": 0.0, "Vzz_axis": "along c (towards a neighbouring Ca)", "isotope": "197Au", "quadrupole_coupling_size_MHz": 8.17, "highest_NQR_line_MHz": 4.09}, "Zn1": {"Vzz_1e21_V_per_m2": -3.33, "asymmetry": 0.0, "isotope": "67Zn", "quadrupole_coupling_size_MHz": 9.81, "highest_NQR_line_MHz": 2.94}, "Zn2": {"Vzz_1e21_V_per_m2": 1.82, "asymmetry": 0.0, "isotope": "67Zn", "quadrupole_coupling_size_MHz": 5.37, "highest_NQR_line_MHz": 1.61}, "Zn3": {"Vzz_1e21_V_per_m2": -2.33, "asymmetry": 0.97, "isotope": "67Zn", "quadrupole_coupling_size_MHz": 6.88, "highest_NQR_line_MHz": 1.83}, "Zn4": {"Vzz_1e21_V_per_m2": 2.76, "asymmetry": 0.67, "isotope": "67Zn", "quadrupole_coupling_size_MHz": 8.14, "highest_NQR_line_MHz": 2.27}}}, "structure": {"cell": {"a": 5.341, "c": 26.451}, "sites": [["Ca", "3a", 0, 0, 0], ["Ca", "3a", 0, 0, 0.1273], ["Ca", "3a", 0, 0, 0.5102], ["Au", "3a", 0, 0, 0.6296], ["Zn", "3a", 0, 0, 0.3154], ["Zn", "3a", 0, 0, 0.8181], ["Zn", "9b", 0.1672, 0.8328, 0.3977], ["Zn", "9b", 0.1673, 0.8327, 0.9005]], "relaxed_in": "r²SCAN", "starting_structure": "a calculated one from the Alexandria database"}, "ground_state": {"method": "r²SCAN", "program": "dft", "energy_above_hull_meV_per_atom": 108, "magnetic_order": "none"}, "notes_on_the_results": {"notes": ["At Au, a coarser mesh of k-points changes the gradient by 7%.", "By Löwdin's projections in the DFT code, Au's d orbitals hold 9.74 electrons, and dxy + dx²−y² − (dxz + dyz)/2 − dz² is 0.00, with z along the axis of Vzz. These counts move charge from anions to cations, so they compare only between sites with like neighbours, and to about 0.03 electron. A positive imbalance makes Vzz more positive, but uneven p orbitals, which aren't counted, often outweigh it.", "At Ca3, Vzz is under 0.005 in size, and is counted as zero.", "The gradient at Au is less sure than the known error says. Those of linear gold(I) were 11 to 38% too small, and those of square-planar gold(III) up to 1.9 mm/s off, most of all where the measured one is near zero.", "At Ca1, Ca2, Zn1, Zn2, Zn3 and Zn4, a coarser mesh of k-points may change the gradient by up to a quarter, or by 0.04 × 10²¹ V/m² where it is small.", "Where the asymmetry is near 1, Vzz's sign and axis say little."]}, "run_times": {"this_property": ["r²SCAN single point with electric field gradients (12 atoms, 864 k-points): 60 s on 4 vCPUs (Intel Xeon).", "r²SCAN single point with electric field gradients on a coarser k-mesh as a check (12 atoms, 500 k-points): 41 s on 4 vCPUs (Intel Xeon).", "r²SCAN single point (12 atoms, 500 k-points): 57 s on 4 vCPUs (Intel Xeon).", "Together these used 11 vCPU-minutes."]}}